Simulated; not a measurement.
{"formula": "GaAlAsP", "space_group": "R3m", "property": "infrared spectrum", "method": {"name": "r²SCAN, from the harmonic vibrations at Γ and the Born charges", "program": "dft", "known_error": "In our tests of r²SCAN on 200 measured infrared and Raman lines of 41 crystals, half of the frequencies were within 1.6% and nine in ten within 7%, soft ones worst, but no intensity was compared with a measurement."}, "notes": ["By symmetry, the optical modes are 3A1 + 3E, seen in both Raman and infrared spectra.", "Only a few kinds of bond are examined in naming a mode's motion, so it may also stretch others.", "The lines are at their harmonic, transverse frequencies. Stability away from Γ wasn't calculated. Intensities are areas, averaged over directions and for a mole of the formula as it's written. A relative one has the largest as 100. Brackets give the direction of the field that is absorbed. Only the main shares of the kinetic energy are given.", "The remaining notes are on the crystal's structure and ground state.", "The gap in r²SCAN is typically 20 to 30% too narrow, by our tests."], "values": {"infrared_active_lines": 6, "strongest_line_cm-1": 374, "its_intensity_km_per_mol": 589, "total_intensity_km_per_mol": 1365, "highest_polar_longitudinal_frequency_cm-1": 455, "lines": [{"frequency_cm-1": 80, "symmetry": "E (⊥ c)", "relative_intensity": 0, "raman_active": true, "kinetic_energy": "Ga 38%, As 37%"}, {"frequency_cm-1": 247, "symmetry": "A1 (∥ c)", "relative_intensity": 16, "raman_active": true, "kinetic_energy": "Ga 51%, As 48%"}, {"frequency_cm-1": 284, "symmetry": "A1 (∥ c)", "relative_intensity": 0, "raman_active": true, "kinetic_energy": "P 43%, Al 29%"}, {"frequency_cm-1": 333, "symmetry": "E (⊥ c)", "relative_intensity": 52, "raman_active": true, "kinetic_energy": "P 69%, Ga 27%", "motion": "stretches Ga–P"}, {"frequency_cm-1": 374, "symmetry": "E (⊥ c)", "relative_intensity": 100, "raman_active": true, "kinetic_energy": "Al 72%, As 24%"}, {"frequency_cm-1": 427, "symmetry": "A1 (∥ c)", "relative_intensity": 63, "raman_active": true, "kinetic_energy": "Al 58%, P 41%", "motion": "stretches Al–P"}]}, "structure": {"cell": {"a": 3.937, "c": 19.294}, "sites": [["Ga", "3a", 0, 0, 0], ["Al", "3a", 0, 0, 0.4957], ["As", "3a", 0, 0, 0.8729], ["P", "3a", 0, 0, 0.3728]], "relaxed_in": "r²SCAN", "starting_structure": "a calculated one from the Alexandria database"}, "ground_state": {"method": "r²SCAN", "program": "dft", "energy_above_hull_meV_per_atom": 32, "magnetic_order": "none"}, "notes_on_the_results": {"notes": ["The Born charges, as means over directions and each element's atoms, are 2.27 for Ga, 2.11 for Al, −2.09 for As and −2.29 for P."]}, "run_times": {"this_property": ["r²SCAN DFPT Γ-point phonons, permittivity and Born charges with their ground state (4 atoms, 196 k-points, 784-point k-mesh for the density and further k-points of its own for the field's response): 2.4 min on 4 vCPUs (Intel Xeon)."]}}